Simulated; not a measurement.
{"formula": "Rb4MnBr6", "space_group": "R-3c", "property": "magnetic ordering temperature, exchange couplings and magnons", "method": {"name": "r²SCAN+U+rVV10 (U = 1.7 eV on Mn) fit to collinear orders' energies, with a classical Monte Carlo", "program": "The DFT code and UppASD 6.0.2", "known_error": "On oxides and fluorides with a U it was mostly too low, and came within a quarter of the measured ordering temperature for 7 of 9 in our first test but only 1 of 11 in a second, where it gave 0.1 to 2 times the measured one, and it was far too high for a ferromagnetic iodide."}, "notes": ["These values belong to the calculated collinear order, which may well not be the real one, and another order would have others.", "The couplings are from the energies of collinear orders, with the relaxed crystal held. 10 runs were made, in cells of up to 44 atoms. The k-meshes have 8 to 27 points.", "The model leaves out anisotropy, which can hold a collinear order against a small gain.", "The Curie–Weiss temperature is much rougher than an ordering temperature, and can have the wrong sign where couplings compete.", "A coupling's neighbours are the number of such pairs that an atom of its first site has, on average.", "With the same couplings, quantum spins S would have mean-field and Curie–Weiss temperatures (S + 1)/S times as large as these classical ones.", "With a U the couplings and magnons may still be too strong. Classical spins order too low, which can hide that in the temperature.", "The remaining notes are on the crystal's structure and ground state.", "In our tests on five chlorides and bromides, the gap in r²SCAN with a U was up to 1.5 eV too narrow.", "r²SCAN+U+rVV10 can choose the wrong magnetic order, or give one to a crystal that really has none."], "caution": "Some of these results are doubtful; see the notes after them.", "structure": {"cell": {"a": 12.842, "c": 16.158}, "sites": [["Rb", "6a", 0, 0, 0.25], ["Rb", "18e", 0.3738, 0, 0.25], ["Mn", "6b", 0, 0, 0], ["Br", "36f", 0.028, 0.1865, 0.4024]], "relaxed_in": "r²SCAN+U+rVV10 (U = 1.7 eV on Mn)", "starting_structure": "a calculated one from the Materials Cloud three-dimensional crystals database, as copied in the data set Massive Atomic Diversity"}, "values": {"neel_temperature_K": null, "mean_field_temperature_K": null, "curie_weiss_temperature_K": -1.8, "model_keeps_the_order": false, "magnon_bandwidth_meV": null, "mean_spins_with_what_they_induce_μB": {"Mn": 5.0}, "chief_couplings": [{"pair": "Mn–Mn", "distance_Å": 7.89, "neighbours": 6, "spins": "opposed", "J_meV": -0.04}, {"pair": "Mn–Mn", "distance_Å": 8.08, "neighbours": 2, "spins": "opposed", "J_meV": -0.01}, {"pair": "Mn–Mn", "distance_Å": 9.16, "neighbours": 6, "spins": "parallel", "J_meV": -0.03}]}, "ground_state": {"method": "r²SCAN+U+rVV10", "program": "dft", "energy_above_hull_meV_per_atom": 0, "magnetic_order": "antiferromagnetic", "kind_of_order_is_decided_in_this_method": false}, "notes_on_the_results": {"notes": ["They are fitted to E = −Σ J e·e over pairs of unit vectors, so a positive J favours parallel spins. There are 3 couplings, out to 9.2 Å, which take in those of longer bonds. The fit misses the energies by 0.00 meV per spin, where those energies span 0.33 meV per spin.", "All of one atom's couplings add up to: Mn +0.12 meV. In such a sum each counts as positive where it favours this order. In the model, parallel spins lie 0.30 meV per spin above this order, with the structure held.", "Cooled in UppASD, the model ends in a spiral or canted state, 0.04 meV per spin below this order. That gain is 41.3% of the cooled state's energy. In that state the Mn–Mn pairs at 7.89 Å that are opposed in this order have a mean cosine of −0.31, and the Mn–Mn pairs at 9.16 Å that are parallel in this order have a mean cosine of −0.81.", "In a classical Monte Carlo (UppASD) the cooled state orders at 0.47 K, against 0.75 K in mean field. Since that state isn't the collinear order that was calculated, neither of its temperatures is given as a value. The order's stiffness depends on distant couplings, which stand in for all longer ones, so the Monte Carlo's figure is rough.", "The remaining notes are on the crystal's structure and ground state.", "The magnetic order is undecided, since the lowest states are too close to rank with confidence. The spins lie 7.9 Å or more apart and hardly couple, so they would be paramagnetic at all but the lowest temperatures.", "The gap depends on the order: in r²SCAN+U+rVV10 and on the same k-points, another state, with a net moment of 5.0 μB per formula unit, has a gap that is 0.18 eV narrower."]}, "run_times": {"this_property": ["r²SCAN+U+rVV10 single point, 10 runs (spin-polarised): from 11 s (22 atoms, 3×3×3 k-mesh) to 30 s (44 atoms, 9 k-points) on 16 vCPUs, summing to 3.5 min.", "UppASD, classical Heisenberg Monte Carlo temperature scan with the model's ground state (2 spins and 14 couplings per cell, supercells of some thousands of spins): 30 s on 16 vCPUs (Intel Xeon).", "Together these used 64 vCPU-minutes."]}}